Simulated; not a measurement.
{"formula": "PuIr2Si2", "space_group": "P4/nmm", "property": "a calculation that gave no result", "of": {"calculation": "a slab", "settings": {"faces": 3, "most_electrons": 2100, "hybrid_electrons": 1200, "states": true, "thickness": 12, "hybrid": false}, "face": "(1 0 1)", "cut": "1 of 2"}, "method": {"name": "a slab, for the crystal as relaxed in r²SCAN", "program": "dft"}, "notes": ["The remaining notes are on the crystal's structure and ground state.", "A real form can lie above another if it is made at high pressure or temperature. DFT can also misrank two forms, as r²SCAN puts rutile above anatase, and hcp Co above bcc.", "A partly filled 5f shell has several states in r²SCAN, and a calculation can end in one that is up to 0.1 eV per atom above the lowest, with another gap and another ranking of the magnetic orders. In our tests, r²SCAN's volumes for metals with moments on plutonium ran from 6% too small to 10% too large.", "The ground state's moments on plutonium are the spins alone, without the orbital moments that spin–orbit coupling brings. The real moments on plutonium, and their order, may be quite different, and in many such metals they vanish.", "DFT can miss strong correlation in the 5f bands of plutonium, so the real states at the Fermi level may be quite different.", "r²SCAN can give a metal moments that are too large, or that the real one lacks, and can choose the wrong order."], "caution": "The crystal's structure or ground state is in some doubt; see the notes after the results.", "structure": {"origin_choice": 2, "cell": {"a": 4.139, "c": 9.815}, "sites": [["Pu", "2c", 0.25, 0.25, 0.2558], ["Ir", "2a", 0.75, 0.25, 0], ["Ir", "2c", 0.25, 0.25, 0.627], ["Si", "2b", 0.75, 0.25, 0.5], ["Si", "2c", 0.25, 0.25, 0.8701]], "relaxed_in": "r²SCAN", "starting_structure": "a calculated one from the Materials Project"}, "ground_state": {"method": "r²SCAN", "program": "dft", "energy_above_hull_meV_per_atom": 34, "magnetic_order": "antiferromagnetic"}, "notes_on_the_results": {"notes": ["The slab of (1 0 1) gave no values. A run needed more time or memory than it was given.", "The remaining notes are on the crystal's structure and ground state.", "The crystal lies 34 meV per atom above another structure of this formula, one built by analogy with a form of UIr₂Si₂, in space group I4/mmm.", "In its magnetic order, a distortion strains the crystal by up to 0.3% and shifts atoms by up to 0.02 Å, which is averaged out in the structure that is given."]}, "run_times": {"this_calculation": ["The learned potential PET-OMat, first guess at the structure, which DFT may not use (20 atoms): 8 s on 4 vCPUs (Intel Xeon).", "The learned potential PET-OMat, screening and relaxations of candidate slabs, 4 runs: from 25 s (at most 96 atoms, 1 face) to 3.3 min (at most 96 atoms, 9 faces) on 16 vCPUs, summing to 7.1 min.", "r²SCAN relaxation in a fixed cell (40 atoms, 45 k-points, spin-polarised, cell with vacuum, 6 steps): 52 min on 16 vCPUs (Intel Xeon).", "r²SCAN relaxation in a fixed cell, 2 runs (spin-polarised, cell with vacuum): 2.5 min (40 atoms, 36 k-points, 6 steps) and 2.9 min (60 atoms, 20 k-points, 5 steps) on one H100 GPU.", "r²SCAN relaxation in a fixed cell (40 atoms, 36 k-points, spin-polarised, cell with vacuum, 5 steps): 2.0 h on 32 vCPUs (Intel Xeon).", "r²SCAN single point, 4 runs (spin-polarised, cell with vacuum): from 26 min (40 atoms, 98 k-points) to 85 min (40 atoms, 84 k-points) on 32 vCPUs (Intel Xeon), summing to 4.4 h.", "r²SCAN single point (20 atoms, 686 k-points, spin-polarised): 7.3 min on 16 vCPUs (Intel Xeon).", "r²SCAN single point, 2 runs (20 atoms, spin-polarised): 42 s (672 k-points) and 69 s (714 k-points) on one H100 GPU.", "r²SCAN single point, with its SCF unconverged, 2 runs (40 atoms, 84 k-points, spin-polarised, cell with vacuum): 25 to 61 min each on 16 vCPUs (Intel Xeon).", "r²SCAN relaxation in a fixed cell, with its SCF unconverged, 3 runs (spin-polarised, cell with vacuum): from 33 min (40 atoms, 36 k-points) to 3.8 h (60 atoms, 20 k-points) on 16 vCPUs (Intel Xeon), summing to 6.2 h.", "r²SCAN relaxation in a fixed cell, out of memory (60 atoms, 20 k-points, spin-polarised, cell with vacuum): 7 s on 32 vCPUs (Intel Xeon).", "Together these used 343 vCPU-hours and 7.3 min of an H100."]}}